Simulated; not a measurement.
{"formula": "K3TlBi2S6", "space_group": "C2/m", "property": "spin–orbit splittings at the band edges", "method": {"name": "r²SCAN with spin–orbit coupling", "program": "dft", "known_error": "In our tests on 11 semiconductors with no atom heavier than tellurium, r²SCAN's split-off energies were typically 5% under the measured ones (in Carrier and Wei, arXiv:cond-mat/0403409), while its gaps are usually too narrow, and its spin splittings have had only one test against measurement (Sakano et al., arXiv:1205.3005)."}, "notes": ["The bands, and so the gap, were made self-consistent with spin–orbit coupling, with no atom moved.", "The crystal has an inversion, which with time reversal keeps every level twofold, so no band's spins are split.", "Coordinates of k are in the reciprocal axes of the conventional cell."], "caution": "The crystal's structure or ground state is in some doubt; see the notes after the results.", "structure": {"cell": {"a": 7.053, "b": 12.215, "c": 7.692, "beta": 107.82}, "sites": [["K", "2a", 0, 0, 0], ["K", "4g", 0, 0.3311, 0], ["Tl", "2d", 0, 0.5, 0.5], ["Bi", "4h", 0, 0.1663, 0.5], ["S", "4i", 0.2458, 0, 0.7111], ["S", "8j", 0.2325, 0.3376, 0.7103]], "relaxed_in": "r²SCAN+rVV10", "starting_structure": "a calculated one from the Alexandria database"}, "values": {"r²SCAN_gap_without_the_coupling_eV": 1.4, "r²SCAN_gap_with_the_coupling_eV": 1.36, "valence_top_at": "near k = (0.42, 0.42, −0.21)", "conduction_bottom_at": "near k = (0.35, 1, −0.42)", "valence_spin_splitting_meV": 0, "valence_spin_splitting_coefficient_α_eV_Å": 0, "conduction_spin_splitting_meV": 0, "conduction_spin_splitting_coefficient_α_eV_Å": 0}, "ground_state": {"method": "r²SCAN+rVV10", "program": "dft", "energy_above_hull_meV_per_atom": 23, "magnetic_order": "none"}, "notes_on_the_results": {"notes": ["Without the coupling, neither edge is a threefold level that lies clear of the other bands, so no split-off energy is given.", "The remaining notes are on the crystal's structure and ground state.", "Spin–orbit coupling narrows the gap in r²SCAN+rVV10 little, if at all. In our tests on such compounds of Pb, Bi or Po, that gap was typically 20 to 30% narrower than HSE06's, which may itself be too wide."]}, "run_times": {"this_property": ["r²SCAN single point, 2 runs (12 atoms): 7 s (30 k-points) and 16 s (135 k-points) on 4 vCPUs.", "r²SCAN single point with band energies, 2 runs (12 atoms, 30 k-points): 11 s (bands at 78 k-points) and 11 s (bands at 56 k-points) on 16 vCPUs (Intel Xeon).", "r²SCAN single point with band energies (12 atoms, 30 k-points, bands at 17 k-points): 10 s on 4 vCPUs (AMD EPYC).", "r²SCAN+SOC single point with band energies (12 atoms, 30 k-points, with a search for the band edges over many further k-points): 10 s on 16 vCPUs (AMD EPYC).", "Together these used 11 vCPU-minutes."]}}